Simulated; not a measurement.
{"series": "Knocking N, kicked with any ligands of its own, off a rearranged form of amorphous Si₃N₄ with NH₂ and NH, along the normal, after a modification (added HF)", "what_changes": "the coverage, and with it the site", "about": "These values are gathered from the members' own records, and the series may have further members that aren't given here. A pair of members is compared in the methods that have both. The methods disagree on it if two put it in opposite orders, each by more than any stated margin, and it's otherwise too close to tell if one is within that margin. Signs are counted likewise. A percentage is null where the mean size is within the margin. Agreement between methods doesn't show that they're right.", "quantities": [{"quantity": "the least kick that takes it off, in eV", "methods_and_checks": ["Molecular dynamics in r²SCAN in VASP, on few k-points, with each threshold found to within 3%. Where surfaces are compared, each has one site, chosen for its few bonds to the host, and beside a foreign atom if any is. It needn't be the easiest site. A group's atoms all get the same velocity, and the threshold for a recoil of just one of them could be quite different. A sample was searched again in other functionals. Three thresholds in r²SCAN were checked against electron-beam damage. A threshold's largest part is the energy to free an atom, which was checked by 24 elements' cohesive energies, without zero-point or spin–orbit terms. In r²SCAN those are a mean of 0.36 eV (6%) off, and the differences between elements 0.51 eV (25%), of which 94% have the right sign. The three thresholds meet the marks that were set beforehand, and those differences miss theirs, of 20%. Neither check has a surface of this sort, so it's unchecked."], "members": [{"member": "none: NH₂ from atom 88, with 1 bond to Si", "r²SCAN": 5.91}, {"member": "6 in the cell, or 5.2 per nm²: NH₃ from atom 86, with 0 bonds to the rest", "r²SCAN": 0.563}]}, {"quantity": "the frozen removal energy, in eV", "methods_and_checks": ["In VASP, on few k-points. The energy to take the kicked atoms far away with every atom frozen, theirs and the slab's, as single points on the r²SCAN structure. The slab and the free atoms are each neutral, and each the lowest that a few starting spins led to. The other methods start from r²SCAN's electronic states, and only rVV10 has long-range dispersion. Nothing relaxes, so it's more than a desorption energy. It can't be measured."], "members": [{"member": "none: NH₂ from atom 88, with 1 bond to Si", "r²SCAN": 4.96, "r²SCAN+rVV10": 5.05, "PBEsol": 5.3, "RPBE": 4.64, "HSE06": 5.03}, {"member": "6 in the cell, or 5.2 per nm²: NH₃ from atom 86, with 0 bonds to the rest", "r²SCAN": 0.49, "r²SCAN+rVV10": 0.62, "PBEsol": 0.49, "RPBE": 0.2, "HSE06": 0.39}], "agreement": {"margin": 0.1, "all methods": {"on_each_member's_sign": {"agree": 2, "disagree": 0}, "on_each_pair's_order": {"agree": 1, "disagree": 0}}, "r²SCAN+rVV10 against r²SCAN": {"on_each_member's_sign": {"agree": 2, "disagree": 0}, "on_each_pair's_order": {"agree": 1, "disagree": 0}, "mean_difference": 0.11, "mean_absolute_difference_as_percent_of_the_mean_size": 4.0, "mean_absolute_difference_in_changes_between_members_as_percent_of_their_mean_size": 0.9}, "PBEsol against r²SCAN": {"on_each_member's_sign": {"agree": 2, "disagree": 0}, "on_each_pair's_order": {"agree": 1, "disagree": 0}, "mean_difference": 0.17, "mean_absolute_difference_as_percent_of_the_mean_size": 6.2, "mean_absolute_difference_in_changes_between_members_as_percent_of_their_mean_size": 7.6}, "RPBE against r²SCAN": {"on_each_member's_sign": {"agree": 2, "disagree": 0}, "on_each_pair's_order": {"agree": 1, "disagree": 0}, "mean_difference": -0.305, "mean_absolute_difference_as_percent_of_the_mean_size": 11.2, "mean_absolute_difference_in_changes_between_members_as_percent_of_their_mean_size": 0.7}, "HSE06 against r²SCAN": {"on_each_member's_sign": {"agree": 2, "disagree": 0}, "on_each_pair's_order": {"agree": 1, "disagree": 0}, "mean_difference": -0.015, "mean_absolute_difference_as_percent_of_the_mean_size": 3.1, "mean_absolute_difference_in_changes_between_members_as_percent_of_their_mean_size": 3.8}}}]}